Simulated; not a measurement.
{"pair": "Ne–Mg", "atomic_numbers": [10, 12], "series": ["Short-range repulsion between Ne and another atom", "Short-range repulsion between Mg and another atom"], "about": "The energy of two neutral atoms as they're pushed together, over that of the separate atoms in the same method. It sets how an ion scatters and slows in plasma etching, sputtering and implantation. Each value is that of the lowest electronic state found with the nuclei at rest. A real collision can be too fast to stay in that state, and can eject electrons, and in a solid the neighbours change the last few eV.", "method": "All-electron calculations in PySCF, spin-unrestricted, with scalar relativity (spin-free X2C), Gaussian nuclei, density fitting and no spin–orbit coupling. The basis is Dyall's uncontracted all-electron triple-zeta one, to which we added even-tempered diffuse functions, and d and f functions in its gaps. It has no counterpoise correction. Of the functionals, r²SCAN is the main one, and only ωB97M-V has a term for dispersion.", "search": "At each distance r²SCAN searched the spins and the numbers of filled σ, π, δ and φ orbitals, in the like double-zeta basis, with real orbitals and the symmetry C2v. It moved one electron at a time, tried the neighbouring distances' configurations and orbitals, and tried opposite spins on the two atoms. The other methods ranked up to twelve of its configurations within 2 eV of its lowest, in that basis. Its own lowest few and each of theirs were then run in the triple-zeta basis, where each method gives its lowest. They all start from r²SCAN's orbitals, so they can miss a state that it puts higher or lacks, as where Hartree–Fock would part the two spins further, or slide into another of the same symmetry. No solution's stability was tested, so one may be a saddle point, and too high. For each free atom, up to eight within 2 eV were run in every method. A d-block atom was also run from every high-spin filling of its s and d orbitals, and of their hybrids. Under about 100 eV, Hartree–Fock then made a like search of its own for the pair, and gives the lower of its two results. MP2 and CCSD(T) weren't run on that search's states.", "correlated_methods": "CCSD(T) is unrestricted MP2 in the triple-zeta basis, plus the difference between CCSD(T) and MP2 in the double-zeta one, without its highest empty orbitals. For the pair it's the lowest over the configurations that are lowest in r²SCAN, ωB97M-V or MP2. A run with an amplitude over 0.6 has broken down, and isn't counted, for the pair or for an atom. CCSD(T) also needs the same Hartree–Fock determinant in both bases. So under 100 eV it isn't given where a jump in the difference between their MP2 correlation energies suggests otherwise, as at about 0.2% of points. MP2 and CCSD(T) correlate all 22 electrons.", "formulas": "ZBL, Kr–C and Molière aren't calculations of this pair. They're the general screened Coulomb formulas that simulators of sputtering and implantation use, with the last two on Firsov's screening length, as in SDTrimSP's manual (Mutzke et al., report IPP 2019-02).", "numerical_checks": "A sample of 89 pairs was searched again, about twice as widely. Atoms with open d shells are the hardest to search, and there is one such atom in 39 of those pairs, and two in 14. Of the sample's 1845 distances, the second search was over 0.05 eV lower at 5 (at worst by 0.08 eV, for Mg–La at 2.2 Å, or 4% of its energy of 2.11 eV), and the first at 4 (at worst by 0.12 eV, for Br–Zr at 2 Å, or 7.1% of its energy of -1.67 eV). At 24 test geometries of 12 pairs, a much finer grid, exact integrals on the same density, and dropping fewer nearly dependent functions each moved r²SCAN's repulsion by at most 0.004 eV, and at most 0.7%.", "lab_check": "This sort of pair hasn't been checked against measurements, which we have only for pairs of noble gases. Pairs of noble gases missed our check against 26 curves of 14 pairs, which were fitted to the scattering of fast beams between 1954 and 1974, and mostly come from one review (Leonas, Sov. Phys. Usp. 15, 266 (1973)). At the middles of those curves, from 0.4 to 78 eV, r²SCAN's closest approach is off by a mean 5.4% (the mark was 5%, the signed mean is +3.7% and the worst 13%), CCSD(T)'s by 5.4% and the ZBL formula's by 9.7%. In its changes between pairs, of a mean 0.61 Å, r²SCAN is off by 21% (the mark was a third), with the right sign in 219 of the 222 over 0.1 Å.", "free_atoms_in_r²SCAN": {"Ne": {"spin": 0, "highest_filled_level_eV": -13.97}, "Mg": {"spin": 0, "highest_filled_level_eV": -4.82}}, "energies_eV": [{"distance_Å": 0.1, "r²SCAN": 9080.6, "LDA": 9072.2, "PBE0": 9080.4, "ωB97M-V": 9083.4, "Hartree–Fock": 9086.3, "MP2": 9082.5, "CCSD(T)": 9082.9, "ZBL": 8690.9, "Kr–C": 9111.4, "Molière": 8693.8}, {"distance_Å": 0.125, "r²SCAN": 6377.9, "LDA": 6369.2, "PBE0": 6377.2, "ωB97M-V": 6379.9, "Hartree–Fock": 6384.5, "MP2": 6379.1, "CCSD(T)": 6379.6, "ZBL": 6067.3, "Kr–C": 6390.6, "Molière": 6110.1}, {"distance_Å": 0.15, "r²SCAN": 4718.6, "LDA": 4709.7, "PBE0": 4717.7, "ωB97M-V": 4720.1, "Hartree–Fock": 4724.7, "MP2": 4719.9, "CCSD(T)": 4720.3, "ZBL": 4445.0, "Kr–C": 4708.2, "Molière": 4508.0}, {"distance_Å": 0.2, "r²SCAN": 2850.9, "LDA": 2842.9, "PBE0": 2850.2, "ωB97M-V": 2852.3, "Hartree–Fock": 2856.6, "MP2": 2853.0, "CCSD(T)": 2853.2, "ZBL": 2618.6, "Kr–C": 2815.6, "Molière": 2704.6}, {"distance_Å": 0.25, "r²SCAN": 1839.8, "LDA": 1833.3, "PBE0": 1839.6, "ωB97M-V": 1841.3, "Hartree–Fock": 1845.7, "MP2": 1842.3, "CCSD(T)": 1842.4, "ZBL": 1671.9, "Kr–C": 1832.3, "Molière": 1772.3}, {"distance_Å": 0.3, "r²SCAN": 1225.7, "LDA": 1220.2, "PBE0": 1225.2, "ωB97M-V": 1226.8, "Hartree–Fock": 1229.7, "MP2": 1227.4, "CCSD(T)": 1227.4, "ZBL": 1126.1, "Kr–C": 1259.9, "Molière": 1234.3}, {"distance_Å": 0.35, "r²SCAN": 840.9, "LDA": 836.2, "PBE0": 840.3, "ωB97M-V": 841.7, "Hartree–Fock": 843.3, "MP2": 842.0, "CCSD(T)": 841.9, "ZBL": 788.6, "Kr–C": 900.4, "Molière": 898.6}, {"distance_Å": 0.4, "r²SCAN": 594.3, "LDA": 590.3, "PBE0": 593.6, "ωB97M-V": 594.9, "Hartree–Fock": 595.7, "MP2": 595.0, "CCSD(T)": 594.8, "ZBL": 569.2, "Kr–C": 662.2, "Molière": 676.5}, {"distance_Å": 0.45, "r²SCAN": 432.7, "LDA": 429.1, "PBE0": 432.0, "ωB97M-V": 433.3, "Hartree–Fock": 433.5, "MP2": 433.3, "CCSD(T)": 433.1, "ZBL": 421.0, "Kr–C": 498.1, "Molière": 522.5}, {"distance_Å": 0.5, "r²SCAN": 324.7, "LDA": 321.5, "PBE0": 324.0, "ωB97M-V": 325.2, "Hartree–Fock": 325.2, "MP2": 325.2, "CCSD(T)": 324.9, "ZBL": 317.8, "Kr–C": 381.4, "Molière": 411.7}, {"distance_Å": 0.6, "r²SCAN": 200.4, "LDA": 197.6, "PBE0": 199.7, "ωB97M-V": 200.7, "Hartree–Fock": 200.7, "MP2": 200.9, "CCSD(T)": 200.6, "ZBL": 190.2, "Kr–C": 233.6, "Molière": 266.9}, {"distance_Å": 0.7, "r²SCAN": 138.3, "LDA": 135.9, "PBE0": 138.0, "ωB97M-V": 138.8, "Hartree–Fock": 139.4, "MP2": 139.4, "CCSD(T)": 139.1, "ZBL": 119.7, "Kr–C": 149.7, "Molière": 180.2}, {"distance_Å": 0.8, "r²SCAN": 90.28, "LDA": 88.12, "PBE0": 90.1, "ωB97M-V": 90.41, "Hartree–Fock": 92.14, "MP2": 90.69, "CCSD(T)": 90.65, "ZBL": 78.22, "Kr–C": 99.37, "Molière": 124.9}, {"distance_Å": 0.9, "r²SCAN": 54.59, "LDA": 53.13, "PBE0": 54.4, "ωB97M-V": 54.69, "Hartree–Fock": 55.27, "MP2": 54.6, "CCSD(T)": 54.6, "ZBL": 52.64, "Kr–C": 67.87, "Molière": 88.29}, {"distance_Å": 1.0, "r²SCAN": 32.79, "LDA": 31.73, "PBE0": 32.7, "ωB97M-V": 32.94, "Hartree–Fock": 33.18, "MP2": 32.79, "CCSD(T)": 32.78, "ZBL": 36.27, "Kr–C": 47.45, "Molière": 63.28}, {"distance_Å": 1.1, "r²SCAN": 19.86, "LDA": 19.05, "PBE0": 19.84, "ωB97M-V": 20.03, "Hartree–Fock": 20.14, "MP2": 19.89, "CCSD(T)": 19.87, "ZBL": 25.47, "Kr–C": 33.8, "Molière": 45.86}, {"distance_Å": 1.2, "r²SCAN": 12.2, "LDA": 11.57, "PBE0": 12.23, "ωB97M-V": 12.37, "Hartree–Fock": 12.44, "MP2": 12.26, "CCSD(T)": 12.23, "ZBL": 18.18, "Kr–C": 24.46, "Molière": 33.52}, {"distance_Å": 1.3, "r²SCAN": 7.645, "LDA": 7.147, "PBE0": 7.699, "ωB97M-V": 7.81, "Hartree–Fock": 7.874, "MP2": 7.726, "CCSD(T)": 7.694, "ZBL": 13.16, "Kr–C": 17.93, "Molière": 24.68}, {"distance_Å": 1.4, "r²SCAN": 4.919, "LDA": 4.519, "PBE0": 4.987, "ωB97M-V": 5.073, "Hartree–Fock": 5.149, "MP2": 5.015, "CCSD(T)": 4.983, "ZBL": 9.644, "Kr–C": 13.29, "Molière": 18.28}, {"distance_Å": 1.5, "r²SCAN": 3.272, "LDA": 2.942, "PBE0": 3.344, "ωB97M-V": 3.411, "Hartree–Fock": 3.508, "MP2": 3.378, "CCSD(T)": 3.347, "ZBL": 7.15, "Kr–C": 9.932, "Molière": 13.61}, {"distance_Å": 1.6, "r²SCAN": 2.261, "LDA": 1.982, "PBE0": 2.331, "ωB97M-V": 2.383, "Hartree–Fock": 2.503, "MP2": 2.372, "CCSD(T)": 2.344, "ZBL": 5.356, "Kr–C": 7.479, "Molière": 10.18}, {"distance_Å": 1.8, "r²SCAN": 1.216, "LDA": 0.993, "PBE0": 1.267, "ωB97M-V": 1.299, "Hartree–Fock": 1.458, "MP2": 1.323, "CCSD(T)": 1.302, "ZBL": 3.094, "Kr–C": 4.316, "Molière": 5.759}, {"distance_Å": 2.0, "r²SCAN": 0.742, "LDA": 0.545, "PBE0": 0.768, "ωB97M-V": 0.785, "Hartree–Fock": 0.963, "MP2": 0.831, "CCSD(T)": 0.817, "ZBL": 1.85, "Kr–C": 2.535, "Molière": 3.299}, {"distance_Å": 2.2, "r²SCAN": 0.483, "LDA": 0.304, "PBE0": 0.487, "ωB97M-V": 0.493, "Hartree–Fock": 0.67, "MP2": 0.548, "CCSD(T)": 0.541, "ZBL": 1.139, "Kr–C": 1.509, "Molière": 1.909}, {"distance_Å": 2.4, "r²SCAN": 0.319, "LDA": 0.16, "PBE0": 0.309, "ωB97M-V": 0.307, "Hartree–Fock": 0.468, "MP2": 0.362, "CCSD(T)": 0.359, "ZBL": 0.72, "Kr–C": 0.908, "Molière": 1.114}, {"distance_Å": 2.6, "r²SCAN": 0.207, "LDA": 0.073, "PBE0": 0.191, "ωB97M-V": 0.185, "Hartree–Fock": 0.321, "MP2": 0.235, "CCSD(T)": 0.234, "ZBL": 0.466, "Kr–C": 0.551, "Molière": 0.654}, {"distance_Å": 2.8, "r²SCAN": 0.129, "LDA": 0.021, "PBE0": 0.113, "ωB97M-V": 0.107, "Hartree–Fock": 0.217, "MP2": 0.147, "CCSD(T)": 0.147, "ZBL": 0.307, "Kr–C": 0.336, "Molière": 0.387}, {"distance_Å": 3.0, "r²SCAN": 0.076, "LDA": -0.007, "PBE0": 0.064, "ωB97M-V": 0.058, "Hartree–Fock": 0.144, "MP2": 0.089, "CCSD(T)": 0.09, "ZBL": 0.205, "Kr–C": 0.206, "Molière": 0.23}, {"distance_Å": 3.25, "r²SCAN": 0.036, "LDA": -0.022, "PBE0": 0.027, "ωB97M-V": 0.023, "Hartree–Fock": 0.084, "MP2": 0.045, "CCSD(T)": 0.045, "ZBL": 0.126, "Kr–C": 0.113, "Molière": 0.121}], "closest_approach": {"about": "The turning point of a head-on collision with that energy in the centre-of-mass frame, by interpolating each method's energies.", "values": [{"energy_eV": 1, "distance_Å": {"r²SCAN": 1.875, "LDA": 1.798, "PBE0": 1.891, "ωB97M-V": 1.901, "Hartree–Fock": 1.981, "MP2": 1.916, "CCSD(T)": 1.909, "ZBL": 2.256, "Kr–C": 2.362, "Molière": 2.44}, "formulas'_errors_in_%_of_r²SCAN's_distance": {"ZBL": 20.3, "Kr–C": 26.0, "Molière": 30.2}, "of_the_methods_but_Hartree–Fock": {"spread_in_%_of_r²SCAN's_distance": 6.3, "against_ZBL": "all stop the atoms closer together"}}, {"energy_eV": 3, "distance_Å": {"r²SCAN": 1.523, "LDA": 1.495, "PBE0": 1.529, "ωB97M-V": 1.535, "Hartree–Fock": 1.544, "MP2": 1.532, "CCSD(T)": 1.529, "ZBL": 1.812, "Kr–C": 1.936, "Molière": 2.034}, "formulas'_errors_in_%_of_r²SCAN's_distance": {"ZBL": 19.0, "Kr–C": 27.2, "Molière": 33.6}, "of_the_methods_but_Hartree–Fock": {"spread_in_%_of_r²SCAN's_distance": 2.6, "against_ZBL": "all stop the atoms closer together"}}, {"energy_eV": 10, "distance_Å": {"r²SCAN": 1.242, "LDA": 1.23, "PBE0": 1.243, "ωB97M-V": 1.246, "Hartree–Fock": 1.247, "MP2": 1.243, "CCSD(T)": 1.243, "ZBL": 1.388, "Kr–C": 1.498, "Molière": 1.606}, "formulas'_errors_in_%_of_r²SCAN's_distance": {"ZBL": 11.8, "Kr–C": 20.6, "Molière": 29.3}, "of_the_methods_but_Hartree–Fock": {"spread_in_%_of_r²SCAN's_distance": 1.3, "against_ZBL": "all stop the atoms closer together"}}, {"energy_eV": 30, "distance_Å": {"r²SCAN": 1.018, "LDA": 1.011, "PBE0": 1.017, "ωB97M-V": 1.019, "Hartree–Fock": 1.02, "MP2": 1.018, "CCSD(T)": 1.018, "ZBL": 1.053, "Kr–C": 1.136, "Molière": 1.236}, "formulas'_errors_in_%_of_r²SCAN's_distance": {"ZBL": 3.5, "Kr–C": 11.7, "Molière": 21.5}, "of_the_methods_but_Hartree–Fock": {"spread_in_%_of_r²SCAN's_distance": 0.8, "against_ZBL": "all stop the atoms closer together"}}, {"energy_eV": 100, "distance_Å": {"r²SCAN": 0.777, "LDA": 0.772, "PBE0": 0.777, "ωB97M-V": 0.778, "Hartree–Fock": 0.782, "MP2": 0.779, "CCSD(T)": 0.778, "ZBL": 0.741, "Kr–C": 0.798, "Molière": 0.864}, "formulas'_errors_in_%_of_r²SCAN's_distance": {"ZBL": -4.6, "Kr–C": 2.7, "Molière": 11.1}, "of_the_methods_but_Hartree–Fock": {"spread_in_%_of_r²SCAN's_distance": 0.8, "against_ZBL": "all stop the atoms farther apart"}}, {"energy_eV": 300, "distance_Å": {"r²SCAN": 0.515, "LDA": 0.513, "PBE0": 0.514, "ωB97M-V": 0.515, "Hartree–Fock": 0.515, "MP2": 0.515, "CCSD(T)": 0.515, "ZBL": 0.511, "Kr–C": 0.548, "Molière": 0.572}, "formulas'_errors_in_%_of_r²SCAN's_distance": {"ZBL": -0.8, "Kr–C": 6.4, "Molière": 11.1}, "of_the_methods_but_Hartree–Fock": {"spread_in_%_of_r²SCAN's_distance": 0.4, "against_ZBL": "all stop the atoms farther apart"}}, {"energy_eV": 1000, "distance_Å": {"r²SCAN": 0.3265, "LDA": 0.3258, "PBE0": 0.3264, "ωB97M-V": 0.3266, "Hartree–Fock": 0.3269, "MP2": 0.3267, "CCSD(T)": 0.3267, "ZBL": 0.3161, "Kr–C": 0.3339, "Molière": 0.3325}, "formulas'_errors_in_%_of_r²SCAN's_distance": {"ZBL": -3.2, "Kr–C": 2.2, "Molière": 1.8}, "of_the_methods_but_Hartree–Fock": {"spread_in_%_of_r²SCAN's_distance": 0.3, "against_ZBL": "all stop the atoms farther apart"}}, {"energy_eV": 3000, "distance_Å": {"r²SCAN": 0.1945, "LDA": 0.1942, "PBE0": 0.1945, "ωB97M-V": 0.1946, "Hartree–Fock": 0.1947, "MP2": 0.1946, "CCSD(T)": 0.1946, "ZBL": 0.1862, "Kr–C": 0.1933, "Molière": 0.189}, "formulas'_errors_in_%_of_r²SCAN's_distance": {"ZBL": -4.3, "Kr–C": -0.7, "Molière": -2.9}, "of_the_methods_but_Hartree–Fock": {"spread_in_%_of_r²SCAN's_distance": 0.2, "against_ZBL": "all stop the atoms farther apart"}}]}, "momentum_transfer_cross_section": {"about": "The classical scattering integral of 1 − cos θ over the impact area, at that energy in the centre-of-mass frame, by our own quadrature. A calculated curve counts only where it's positive, so the pair's attraction is left out. The nuclear stopping is the energy that the moving atom loses to one at rest, integrated over the impact area, and so is that area times half its loss in a head-on collision. It's for the elements' mean masses, and leaves out electronic stopping.", "values": [{"energy_eV": 100, "area_Å²": {"r²SCAN": 2.27, "LDA": 2.24, "PBE0": 2.27, "ωB97M-V": 2.27, "Hartree–Fock": 2.28, "MP2": 2.27, "CCSD(T)": 2.27, "ZBL": 2.18, "Kr–C": 2.53, "Molière": 3.0}, "formulas'_errors_in_%_of_r²SCAN's_area": {"ZBL": -4.0, "Kr–C": 11.7, "Molière": 32.3}, "nuclear_stopping": {"Ne on Mg": {"energy_in_the_laboratory_eV": 183, "eV_Å²": {"r²SCAN": 206.0, "ZBL": 198.0}}, "Mg on Ne": {"energy_in_the_laboratory_eV": 220, "eV_Å²": {"r²SCAN": 248.0, "ZBL": 238.0}}}}, {"energy_eV": 300, "area_Å²": {"r²SCAN": 1.15, "LDA": 1.14, "PBE0": 1.15, "ωB97M-V": 1.16, "Hartree–Fock": 1.16, "MP2": 1.16, "CCSD(T)": 1.16, "ZBL": 1.08, "Kr–C": 1.25, "Molière": 1.42}, "formulas'_errors_in_%_of_r²SCAN's_area": {"ZBL": -6.2, "Kr–C": 8.5, "Molière": 23.2}, "nuclear_stopping": {"Ne on Mg": {"energy_in_the_laboratory_eV": 549, "eV_Å²": {"r²SCAN": 314.0, "ZBL": 295.0}}, "Mg on Ne": {"energy_in_the_laboratory_eV": 661, "eV_Å²": {"r²SCAN": 379.0, "ZBL": 355.0}}}}, {"energy_eV": 1000, "area_Å²": {"r²SCAN": 0.465, "LDA": 0.462, "PBE0": 0.464, "ωB97M-V": 0.465, "Hartree–Fock": 0.466, "MP2": 0.465, "CCSD(T)": 0.465, "ZBL": 0.445, "Kr–C": 0.504, "Molière": 0.523}, "formulas'_errors_in_%_of_r²SCAN's_area": {"ZBL": -4.3, "Kr–C": 8.5, "Molière": 12.6}, "nuclear_stopping": {"Ne on Mg": {"energy_in_the_laboratory_eV": 1830, "eV_Å²": {"r²SCAN": 422.0, "ZBL": 404.0}}, "Mg on Ne": {"energy_in_the_laboratory_eV": 2204, "eV_Å²": {"r²SCAN": 508.0, "ZBL": 486.0}}}}, {"energy_eV": 3000, "area_Å²": {"r²SCAN": 0.185, "LDA": 0.184, "PBE0": 0.185, "ωB97M-V": 0.185, "Hartree–Fock": 0.185, "MP2": 0.185, "CCSD(T)": 0.185, "ZBL": 0.17, "Kr–C": 0.187, "Molière": 0.183}, "formulas'_errors_in_%_of_r²SCAN's_area": {"ZBL": -7.9, "Kr–C": 1.1, "Molière": -1.2}, "nuclear_stopping": {"Ne on Mg": {"energy_in_the_laboratory_eV": 5491, "eV_Å²": {"r²SCAN": 503.0, "ZBL": 463.0}}, "Mg on Ne": {"energy_in_the_laboratory_eV": 6613, "eV_Å²": {"r²SCAN": 606.0, "ZBL": 558.0}}}}]}, "electronic_states": {"about": "In r²SCAN. The screening is the energy as a share of the bare nuclei's repulsion. The spin is the excess of electrons with one spin over those with the other, or 2S. Where S² is well over S(S + 1), the determinant mixes several spin states, and its spin needn't be the true ground state's. Other methods' spins are given where their lowest configuration's differs. A dipole is positive if the second atom's end is. The next configuration's energy is over the lowest's, and is given only where one that was run lies within 1 eV. It has to differ in its numbers of σ, π, δ or φ electrons, or of doubly filled orbitals.", "values": [{"distance_Å": 0.1, "screening": 0.526, "electrons": "12 σ, 10 π", "spin": 2, "S²": 2.34, "highest_filled_level_eV": -2.06, "dipole_D": 1.36, "spin_in_other_methods": {"Hartree–Fock": 4, "MP2": 4, "CCSD(T)": 4}, "next_configuration_eV": 0.41, "starts_tried": 18}, {"distance_Å": 0.125, "screening": 0.461, "electrons": "12 σ, 10 π", "spin": 2, "S²": 2.0, "highest_filled_level_eV": -1.89, "dipole_D": -0.39, "starts_tried": 11}, {"distance_Å": 0.15, "screening": 0.41, "electrons": "12 σ, 10 π", "spin": 2, "S²": 2.01, "highest_filled_level_eV": -3.53, "dipole_D": -0.63, "starts_tried": 9}, {"distance_Å": 0.2, "screening": 0.33, "electrons": "12 σ, 10 π", "spin": 2, "S²": 2.01, "highest_filled_level_eV": -8.68, "dipole_D": -0.65, "starts_tried": 7}, {"distance_Å": 0.25, "screening": 0.266, "electrons": "12 σ, 10 π", "spin": 2, "S²": 2.02, "highest_filled_level_eV": -7.72, "dipole_D": -0.52, "starts_tried": 9}, {"distance_Å": 0.3, "screening": 0.213, "electrons": "12 σ, 10 π", "spin": 2, "S²": 2.02, "highest_filled_level_eV": -6.37, "dipole_D": -1.59, "starts_tried": 10}, {"distance_Å": 0.35, "screening": 0.17, "electrons": "12 σ, 10 π", "spin": 2, "S²": 2.03, "highest_filled_level_eV": -5.96, "dipole_D": -2.08, "starts_tried": 10}, {"distance_Å": 0.4, "screening": 0.138, "electrons": "12 σ, 10 π", "spin": 2, "S²": 2.03, "highest_filled_level_eV": -5.84, "dipole_D": -2.37, "starts_tried": 11}, {"distance_Å": 0.45, "screening": 0.113, "electrons": "12 σ, 10 π", "spin": 2, "S²": 2.03, "highest_filled_level_eV": -5.68, "dipole_D": -2.53, "starts_tried": 13}, {"distance_Å": 0.5, "screening": 0.094, "electrons": "12 σ, 10 π", "spin": 2, "S²": 2.03, "highest_filled_level_eV": -5.27, "dipole_D": -2.6, "starts_tried": 13}, {"distance_Å": 0.6, "screening": 0.0696, "electrons": "12 σ, 10 π", "spin": 2, "S²": 2.02, "highest_filled_level_eV": -4.65, "dipole_D": -2.65, "starts_tried": 13}, {"distance_Å": 0.7, "screening": 0.056, "electrons": "13 σ, 9 π", "spin": 2, "S²": 2.02, "highest_filled_level_eV": -4.0, "dipole_D": 0.62, "next_configuration_eV": 0.07, "starts_tried": 14}, {"distance_Å": 0.8, "screening": 0.0418, "electrons": "14 σ, 8 π", "spin": 0, "S²": 0.0, "highest_filled_level_eV": -3.84, "dipole_D": -0.04, "starts_tried": 9}, {"distance_Å": 0.9, "screening": 0.0284, "electrons": "14 σ, 8 π", "spin": 0, "S²": 0.0, "highest_filled_level_eV": -4.23, "dipole_D": -2.17, "starts_tried": 9}, {"distance_Å": 1.0, "screening": 0.019, "electrons": "14 σ, 8 π", "spin": 0, "S²": 0.0, "highest_filled_level_eV": -4.17, "dipole_D": -2.57, "starts_tried": 8}, {"distance_Å": 1.1, "screening": 0.0126, "electrons": "14 σ, 8 π", "spin": 0, "S²": 0.0, "highest_filled_level_eV": -4.14, "dipole_D": -2.76, "starts_tried": 8}, {"distance_Å": 1.2, "screening": 0.00847, "electrons": "14 σ, 8 π", "spin": 0, "S²": 0.0, "highest_filled_level_eV": -4.13, "dipole_D": -2.88, "starts_tried": 8}, {"distance_Å": 1.3, "screening": 0.00575, "electrons": "14 σ, 8 π", "spin": 0, "S²": 0.0, "highest_filled_level_eV": -4.12, "dipole_D": -2.95, "starts_tried": 8}, {"distance_Å": 1.4, "screening": 0.00399, "electrons": "14 σ, 8 π", "spin": 0, "S²": 0.0, "highest_filled_level_eV": -4.12, "dipole_D": -2.97, "starts_tried": 8}, {"distance_Å": 1.5, "screening": 0.00284, "electrons": "14 σ, 8 π", "spin": 0, "S²": 0.0, "highest_filled_level_eV": -4.13, "dipole_D": -2.94, "starts_tried": 8}, {"distance_Å": 1.6, "screening": 0.00209, "electrons": "14 σ, 8 π", "spin": 0, "S²": 0.0, "highest_filled_level_eV": -4.16, "dipole_D": -2.87, "starts_tried": 8}, {"distance_Å": 1.8, "screening": 0.00127, "electrons": "14 σ, 8 π", "spin": 0, "S²": 0.0, "highest_filled_level_eV": -4.23, "dipole_D": -2.6, "starts_tried": 8}, {"distance_Å": 2.0, "screening": 0.000858, "electrons": "14 σ, 8 π", "spin": 0, "S²": 0.0, "highest_filled_level_eV": -4.32, "dipole_D": -2.22, "starts_tried": 8}, {"distance_Å": 2.2, "screening": 0.000615, "electrons": "14 σ, 8 π", "spin": 0, "S²": 0.0, "highest_filled_level_eV": -4.43, "dipole_D": -1.79, "starts_tried": 8}, {"distance_Å": 2.4, "screening": 0.000443, "electrons": "14 σ, 8 π", "spin": 0, "S²": 0.0, "highest_filled_level_eV": -4.52, "dipole_D": -1.37, "starts_tried": 8}, {"distance_Å": 2.6, "screening": 0.000311, "electrons": "14 σ, 8 π", "spin": 0, "S²": 0.0, "highest_filled_level_eV": -4.6, "dipole_D": -1.0, "starts_tried": 8}, {"distance_Å": 2.8, "screening": 0.000208, "electrons": "14 σ, 8 π", "spin": 0, "S²": 0.0, "highest_filled_level_eV": -4.67, "dipole_D": -0.71, "starts_tried": 8}, {"distance_Å": 3.0, "screening": 0.000132, "electrons": "14 σ, 8 π", "spin": 0, "S²": 0.0, "highest_filled_level_eV": -4.72, "dipole_D": -0.48, "starts_tried": 8}, {"distance_Å": 3.25, "screening": 6.84e-05, "electrons": "14 σ, 8 π", "spin": 0, "S²": 0.0, "highest_filled_level_eV": -4.76, "dipole_D": -0.29, "starts_tried": 8}]}, "convergence_with_the_basis": [{"distance_Å": 0.2, "r²SCAN_eV": {"double_zeta": 2873.0, "triple_zeta": 2850.9, "quadruple_zeta": 2850.3}, "triple_over_quadruple_in_%": 0.0}, {"distance_Å": 0.5, "r²SCAN_eV": {"double_zeta": 328.0, "triple_zeta": 324.7, "quadruple_zeta": 324.4}, "triple_over_quadruple_in_%": 0.1}, {"distance_Å": 1.0, "r²SCAN_eV": {"double_zeta": 32.96, "triple_zeta": 32.79, "quadruple_zeta": 32.78}, "triple_over_quadruple_in_%": 0.0}, {"distance_Å": 1.5, "r²SCAN_eV": {"double_zeta": 3.31, "triple_zeta": 3.272, "quadruple_zeta": 3.269}, "triple_over_quadruple_in_%": 0.1}], "against_VASP": {"about": "How close VASP's PAW files can come. These are other runs than those above: r²SCAN without spin and with Fermi smearing of 0.3 eV, for the pair and its atoms, so that both codes treat spin and occupations alike. The values are free energies. VASP had its PBE-made files, a cubic box of 11 Å and the stated cutoff. Its error is against PySCF with all electrons, and includes those of its frozen cores, its overlapping spheres, its cutoff and its box, and that of PySCF's basis. The box's reached 3.5% in tests with Cs, at 3 eV. VASP's error is given as a percentage only where the all-electron repulsion is over 3 eV. A null is a run that didn't converge or finish, as VASP's may not where its spheres overlap far.", "values": [{"distance_Å": 0.6, "all_electrons_eV": 200.6, "VASP_eV": {"Ne and Mg at 400 eV": 123.9, "Ne and Mg_pv at 500 eV": 262.0, "Ne_GW and Mg_sv_GW at 900 eV": 288.7}, "error_in_%": {"Ne and Mg at 400 eV": -38.2, "Ne and Mg_pv at 500 eV": 30.6, "Ne_GW and Mg_sv_GW at 900 eV": 43.9}}, {"distance_Å": 0.7, "all_electrons_eV": 138.2, "VASP_eV": {"Ne and Mg at 400 eV": 80.88, "Ne and Mg_pv at 500 eV": 154.1, "Ne_GW and Mg_sv_GW at 900 eV": 170.7}, "error_in_%": {"Ne and Mg at 400 eV": -41.5, "Ne and Mg_pv at 500 eV": 11.5, "Ne_GW and Mg_sv_GW at 900 eV": 23.5}}, {"distance_Å": 0.8, "all_electrons_eV": 90.24, "VASP_eV": {"Ne and Mg at 400 eV": 54.1, "Ne and Mg_pv at 500 eV": 89.48, "Ne_GW and Mg_sv_GW at 900 eV": 99.31}, "error_in_%": {"Ne and Mg at 400 eV": -40.0, "Ne and Mg_pv at 500 eV": -0.8, "Ne_GW and Mg_sv_GW at 900 eV": 10.1}}, {"distance_Å": 0.9, "all_electrons_eV": 54.58, "VASP_eV": {"Ne and Mg at 400 eV": 37.11, "Ne and Mg_pv at 500 eV": 52.67, "Ne_GW and Mg_sv_GW at 900 eV": 57.83}, "error_in_%": {"Ne and Mg at 400 eV": -32.0, "Ne and Mg_pv at 500 eV": -3.5, "Ne_GW and Mg_sv_GW at 900 eV": 6.0}}, {"distance_Å": 1.0, "all_electrons_eV": 32.79, "VASP_eV": {"Ne and Mg at 400 eV": 25.55, "Ne and Mg_pv at 500 eV": 31.85, "Ne_GW and Mg_sv_GW at 900 eV": 34.08}, "error_in_%": {"Ne and Mg at 400 eV": -22.1, "Ne and Mg_pv at 500 eV": -2.9, "Ne_GW and Mg_sv_GW at 900 eV": 4.0}}, {"distance_Å": 1.1, "all_electrons_eV": 19.85, "VASP_eV": {"Ne and Mg at 400 eV": 17.36, "Ne and Mg_pv at 500 eV": 19.77, "Ne_GW and Mg_sv_GW at 900 eV": 20.42}, "error_in_%": {"Ne and Mg at 400 eV": -12.5, "Ne and Mg_pv at 500 eV": -0.4, "Ne_GW and Mg_sv_GW at 900 eV": 2.8}}, {"distance_Å": 1.2, "all_electrons_eV": 12.19, "VASP_eV": {"Ne and Mg at 400 eV": 11.6, "Ne and Mg_pv at 500 eV": 12.45, "Ne_GW and Mg_sv_GW at 900 eV": 12.48}, "error_in_%": {"Ne and Mg at 400 eV": -4.9, "Ne and Mg_pv at 500 eV": 2.1, "Ne_GW and Mg_sv_GW at 900 eV": 2.4}}, {"distance_Å": 1.3, "all_electrons_eV": 7.638, "VASP_eV": {"Ne and Mg at 400 eV": 7.634, "Ne and Mg_pv at 500 eV": 7.916, "Ne_GW and Mg_sv_GW at 900 eV": 7.797}, "error_in_%": {"Ne and Mg at 400 eV": 0.0, "Ne and Mg_pv at 500 eV": 3.6, "Ne_GW and Mg_sv_GW at 900 eV": 2.1}}, {"distance_Å": 1.4, "all_electrons_eV": 4.911, "VASP_eV": {"Ne and Mg at 400 eV": 5.004, "Ne and Mg_pv at 500 eV": 5.115, "Ne_GW and Mg_sv_GW at 900 eV": 4.99}, "error_in_%": {"Ne and Mg at 400 eV": 1.9, "Ne and Mg_pv at 500 eV": 4.2, "Ne_GW and Mg_sv_GW at 900 eV": 1.6}}, {"distance_Å": 1.5, "all_electrons_eV": 3.264, "VASP_eV": {"Ne and Mg at 400 eV": 3.331, "Ne and Mg_pv at 500 eV": 3.394, "Ne_GW and Mg_sv_GW at 900 eV": 3.301}, "error_in_%": {"Ne and Mg at 400 eV": 2.0, "Ne and Mg_pv at 500 eV": 4.0, "Ne_GW and Mg_sv_GW at 900 eV": 1.1}}, {"distance_Å": 1.6, "all_electrons_eV": 2.254, "VASP_eV": {"Ne and Mg at 400 eV": 2.282, "Ne and Mg_pv at 500 eV": 2.329, "Ne_GW and Mg_sv_GW at 900 eV": 2.267}}, {"distance_Å": 1.8, "all_electrons_eV": 1.21, "VASP_eV": {"Ne and Mg at 400 eV": 1.215, "Ne and Mg_pv at 500 eV": 1.237, "Ne_GW and Mg_sv_GW at 900 eV": 1.21}}]}, "run_times": ["a free atom's levels in PySCF, in r²SCAN and then Hartree–Fock, to choose its frozen core, 2 runs (1 atoms): 2 s each on 16 vCPUs (AMD EPYC).", "all-electron runs of a free atom in PySCF: a search of its configurations in r²SCAN, and then LDA, PBE0, ωB97M-V, Hartree–Fock, MP2 and CCSD(T), 2 runs (1 atoms): 5 to 51 s each on 16 vCPUs (AMD EPYC).", "all-electron runs of the pair at each distance in PySCF: a search of its configurations in r²SCAN, and then LDA, PBE0, ωB97M-V, Hartree–Fock, MP2 and CCSD(T) (2 atoms): 908 s on 16 vCPUs (AMD EPYC).", "a search of the pair's configurations, in all-electron Hartree–Fock in PySCF (2 atoms): 38 s on 16 vCPUs (AMD EPYC).", "all-electron r²SCAN single points without spin in PySCF, of the pair and its atoms (2 atoms): 42 s on 16 vCPUs (Intel Xeon)."]}